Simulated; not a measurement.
{"property": "energy of a planar fault", "host": "InAs", "host_structure": "zinc-blende", "fault": "intrinsic stacking fault on (1 1 1)", "condition": "−3% of normal strain", "series": ["The intrinsic stacking fault on (1 1 1) in zinc-blende InAs, by normal strain"], "definition": "The energy is the excess over the perfect crystal, for each unit of the fault's area. The strain lies along the normal, with the plane's lattice held. Every functional's energy is at r²SCAN's constant normal stress, and counts the work done against that, which is most of the strain's effect, so their agreement on it says little.", "method": "r²SCAN, with plane waves and PAW, in a periodic cell of 28 atoms with no vacuum, and one fault in its 48 Å. The stacking defines the structure, so none was searched for. The atoms and the cell relaxed along the normal, keeping the threefold symmetry. The plane waves faded out smoothly about a cutoff of 390 eV, with Gaussian smearing of 0.01 eV, and energies are taken to zero width. It was relaxed on 6×6×1 k-points, and its energy is on 11×11×1. The DFT code's search for lower electronic states ran on each final structure, and included magnetic ones. HSE06, PBEsol and LDA repeated it as single points on r²SCAN's structures, at 300, 300 and 300 eV. The structures were scaled by 0.996 for PBEsol and 0.986 for LDA, which brings the pure host to that functional's own volume. HSE06 took the coarser mesh, and its energies add r²SCAN's change from that to the finer one. TASK gave band edges alone. There is no spin–orbit coupling, and no vibration or temperature. Neighbours are listed out to 3.23 Å, or to 1.22 times the nearest one's distance if that is more.", "known_errors": "Against measured intrinsic, I2 and single Shockley faults in 20 semiconductors, the median error was 10% (6 mJ/m²) in r²SCAN, 11% in HSE06, 18% in PBEsol and 29% in LDA. r²SCAN missed by a factor of 1.7 to 4.6 in ZnO, where it was low, and in GaN, InN, BeO, ZnS and ZnSe, where it was high. Other stackings' energies weren't checked. Cells half as long again moved 14 faults' energies by 1.2 mJ/m² (0.5%) on average, and at most by 9 (2.5%). The effect of strain or of carriers hasn't been checked against measurements.", "doubts": ["Some of these results are doubtful; see the notes after them."], "fault_energy_mJ_per_m2": {"r2SCAN": 38.9, "HSE06": 34.0, "PBEsol": 39.8, "LDA": 43.7}, "agreement": "The methods agree on the sign. They span 9.7, or 25% of their mean size.", "band_edges": {"about": "These are one-electron levels of the repeated cell, with no exciton. Each shift is from the perfect crystal's edge, aligned by the atoms' potentials midway between faults, and a narrowing over the gap means that the bands overlap. r²SCAN looked for the edges at the crystal's valleys and along lines of the plane's zone, and the other functionals took its best k-points, which are in the cell's first two reciprocal vectors. A share is a level's within 4 Å of a fault's middle, where 21% of the atoms lie. A level that the fault binds weakly or repels depends on the faults' spacing, and on the field that their steps of potential leave between them. A shift away from the gap comes from the repetition, and a lone fault has none. Against 12 measured falls of an exciton's energy at stacking faults, HSE06's narrowing had a median error of 23% (0.03 eV). It was within 15% for six of seven faults in 4H-SiC and 78% too large for the (4,1) fault, and 31 to 52% too small in GaN, ZnO and GaAs. Other boundaries' levels weren't checked. Cells half as long again moved five narrowings by 0.02 eV (14%) on average, and more than doubled 3C-SiC's, which is polar.", "HSE06": {"perfect_gap_eV": 0.388, "narrowing_eV": -0.016, "last_filled_level": {"shift_eV": -0.005, "share_near_a_fault": 0.21, "k_in_the_plane": [0.0, 0.0]}, "first_empty_level": {"shift_eV": 0.011, "share_near_a_fault": 0.19, "k_in_the_plane": [0.0, 0.0]}}, "r2SCAN": {"perfect_gap_eV": 0.163, "narrowing_eV": 0.009, "last_filled_level": {"shift_eV": 0.013, "share_near_a_fault": 0.2, "k_in_the_plane": [0.025, 0.0]}, "first_empty_level": {"shift_eV": 0.004, "share_near_a_fault": 0.2, "k_in_the_plane": [0.0, 0.0]}}, "TASK": {"perfect_gap_eV": 0.717, "narrowing_eV": -0.018, "last_filled_level": {"shift_eV": -0.004, "share_near_a_fault": 0.2, "k_in_the_plane": [0.0, 0.0]}, "first_empty_level": {"shift_eV": 0.013, "share_near_a_fault": 0.18, "k_in_the_plane": [0.0, 0.0]}}, "agreement_on_the_narrowing": "A method is within 0.01 of zero, so the sign is unsure. They span 0.027, or 188% of their mean size."}, "rise_in_an_electron's_potential_energy_across_the_fault_towards_the_cation_face_eV": {"r2SCAN": 0.032, "HSE06": 0.036, "PBEsol": 0.026, "LDA": 0.02}, "at_the_fault_r2SCAN": {"energy_for_each_cell_of_the_plane_meV": 39.2, "area_of_that_cell_ang2": 16.16, "on_the_coarser_mesh_mJ_per_m2": 38.3, "expansion_along_the_normal_ang": 0.026, "layers_by_cubic_or_hexagonal_stacking": "cccccchhcccccc", "nearest_inequivalent_atoms": [{"element": "As", "height_ang": -3.85, "stacking": "cubic", "neighbours_ang": "1 In at 2.604, 3 In at 2.627", "bader_charge_e": -0.86}, {"element": "In", "height_ang": -3.03, "stacking": "hexagonal", "neighbours_ang": "1 As at 2.612, 3 As at 2.627", "bader_charge_e": 0.85}, {"element": "As", "height_ang": -0.41, "stacking": "hexagonal", "neighbours_ang": "1 In at 2.612, 3 In at 2.627", "bader_charge_e": -0.86}, {"element": "In", "height_ang": 0.41, "stacking": "hexagonal", "neighbours_ang": "1 As at 2.612, 3 As at 2.627", "bader_charge_e": 0.86}, {"element": "As", "height_ang": 3.03, "stacking": "hexagonal", "neighbours_ang": "1 In at 2.612, 3 In at 2.625", "bader_charge_e": -0.86}, {"element": "In", "height_ang": 3.84, "stacking": "cubic", "neighbours_ang": "1 As at 2.604, 3 As at 2.625", "bader_charge_e": 0.86}]}, "perfect_crystal_r2SCAN": {"space_group": "F-43m (216)", "unstrained_cell_to_which_the_indices_refer": {"a_ang": 6.109, "b_ang": 6.109, "c_ang": 6.109, "alpha": 90.0, "beta": 90.0, "gamma": 90.0}, "bulk_modulus_at_fixed_shape_and_sites_GPa": 57, "unstrained_gap_eV": 0.09, "stress_xx_yy_zz_GPa_tension_positive": [-1.1, -1.1, -3.4], "atoms": [{"element": "As", "neighbours_ang": "1 In at 2.604, 3 In at 2.624", "bader_charge_e": -0.85}, {"element": "In", "neighbours_ang": "1 As at 2.604, 3 As at 2.624", "bader_charge_e": 0.85}]}, "structure_r2SCAN": {"space_group": "P3m1 (156)", "cell_ang": [[4.32, 0.0, 0.0], [2.16, 3.741, 0.0], [0.0, 0.0, 47.924]], "atoms_ang": ["In 0.000 0.000 -0.014", "As 0.000 0.000 2.591", "In 4.320 2.494 3.407", "As 4.320 2.494 6.012", "In 2.160 1.247 6.828", "As 2.160 1.247 9.432", "In 0.000 0.000 10.249", "As 0.000 0.000 12.853", "In 4.320 2.494 13.669", "As 4.320 2.494 16.274", "In 2.160 1.247 17.090", "As 2.160 1.247 19.694", "In 0.000 0.000 20.518", "As 0.000 0.000 23.131", "In 2.160 1.247 23.956", "As 2.160 1.247 26.569", "In 0.000 0.000 27.386", "As 0.000 0.000 29.990", "In 4.320 2.494 30.806", "As 4.320 2.494 33.411", "In 2.160 1.247 34.227", "As 2.160 1.247 36.832", "In 0.000 0.000 37.648", "As 0.000 0.000 40.252", "In 4.320 2.494 41.068", "As 4.320 2.494 43.673", "In 2.160 1.247 44.489", "As 2.160 1.247 47.094"]}, "notes_on_the_results": {"doubts": ["In HSE06 the DFT code warned of gap_may_close. That is a numerical caution on a cell with little or no gap, and not a finding."]}, "run_times": ["r²SCAN relaxation of the perfect crystal, in the DFT code (2 atoms): 10 s on 8 vCPUs (AMD EPYC).", "r²SCAN relaxation of a fault, with single points of it and of the perfect crystal, in the DFT code (28 atoms): 254 s on 16 vCPUs (AMD EPYC).", "HSE06 single points on r²SCAN's structures, in the DFT code (28 atoms): 666 s on 16 vCPUs (Intel Xeon Platinum 8375C).", "PBEsol search for the perfect crystal's volume, in the DFT code (2 atoms): 4 s on 8 vCPUs (AMD EPYC).", "PBEsol single points on r²SCAN's structures, in the DFT code (28 atoms): 191 s on 16 vCPUs (Intel Xeon).", "LDA search for the perfect crystal's volume, in the DFT code (2 atoms): 4 s on 8 vCPUs (AMD EPYC).", "LDA single points on r²SCAN's structures, in the DFT code (28 atoms): 124 s on 16 vCPUs (Intel Xeon).", "TASK single points on r²SCAN's structures, in the DFT code (28 atoms): 172 s on 16 vCPUs (AMD EPYC)."]}